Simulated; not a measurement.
{"series": "recombinative desorption, as the reaction changes (crystal: Si; face: (001)-2×1; cover of the other sites: H; site: neighbouring atoms of two dimers in one row; a guest atom: with one Ge atom just under the site)", "what_changes": "the reaction", "about": "These values are gathered from the members' own records, and the series may have further members that aren't given here. A pair of members is compared in the methods that have both. The methods disagree on it if two put it in opposite orders, each by more than any stated margin, and it's otherwise too close to tell if one is within that margin. Signs are counted likewise. A percentage is null where the mean size is within the margin. Agreement between methods doesn't show that they're right.", "quantities": [{"quantity": "the largest rise on the whole way from the reactants to the products, any desorption included, in eV", "methods_and_checks": [{"for": ["Cl* + H* → HCl(g), at neighbouring atoms of two dimers in one row (Si–Cl and Si–H)"], "about": "Plane-wave PAW DFT on slabs in the DFT code, with no zero-point terms. A learned potential proposed the structures, r²SCAN+rVV10 converged them, and any other method is a single point on those. This sort of step missed our check against measurements. Against 6 measured barriers to the desorption of H₂ from Si, Ge and diamond, and of HCl and HBr from Ge, with zero-point terms added and the lowest of our mechanisms for each, r²SCAN+rVV10 was off by 0.33 eV on average (15% of their mean size), and too high in 4. On the same structures the error was 0.34 eV (15%) in HSE06-D3(BJ), 0.43 eV (19%) in rev-vdW-DF2, 0.49 eV (21%) in RPBE. Of 8 differences over 0.3 eV between those cases, r²SCAN+rVV10 had the right sign in 8, and was off by 0.63 eV (39%) on average. Most of the references rest on desorption peaks with an assumed prefactor, and are uncertain by about 15%. The largest misses, on diamond, are each for one mechanism. RPBE has no dispersion term, so can put a state that dispersion binds, as it does a large adsorbed molecule, far too high. The methods' agreement is therefore also counted without it. A value “on a cluster” is a hybrid's on the slab, corrected to the named method on a cluster that is cut from it, and so isn't independent of that hybrid's."}, {"for": ["H* + H* → H₂(g), at neighbouring atoms of two dimers in one row (Si–H and Si–H)"], "about": "Plane-wave PAW DFT on slabs in the DFT code, with no zero-point terms. A learned potential proposed the structures, r²SCAN+rVV10 converged them, and any other method is a single point on those. This sort of step missed our check against measurements. Against 6 measured barriers to the desorption of H₂ from Si, Ge and diamond, and of HCl and HBr from Ge, with zero-point terms added and the lowest of our mechanisms for each, r²SCAN+rVV10 was off by 0.33 eV on average (15% of their mean size), and too high in 4. On the same structures the error was 0.34 eV (15%) in HSE06-D3(BJ), 0.43 eV (19%) in rev-vdW-DF2, 0.49 eV (21%) in RPBE. Of 8 differences over 0.3 eV between those cases, r²SCAN+rVV10 had the right sign in 8, and was off by 0.63 eV (39%) on average. Most of the references rest on desorption peaks with an assumed prefactor, and are uncertain by about 15%. The largest misses, on diamond, are each for one mechanism. RPBE has no dispersion term, so can put a state that dispersion binds, as it does a large adsorbed molecule, far too high. The methods' agreement is therefore also counted without it."}], "members": [{"member": "Cl* + H* → HCl(g), at neighbouring atoms of two dimers in one row (Si–Cl and Si–H)", "r²SCAN+rVV10": 3.18, "HSE06-D3(BJ)": 3.17, "rev-vdW-DF2": 3.11, "RPBE": 2.85}, {"member": "H* + H* → H₂(g), at neighbouring atoms of two dimers in one row (Si–H and Si–H)", "r²SCAN+rVV10": 2.33, "HSE06-D3(BJ)": 2.34, "rev-vdW-DF2": 2.25, "RPBE": 2.12, "ωB97M-V": 2.82}], "agreement": {"margin": 0.03, "all methods but RPBE": {"on_each_member's_sign": {"agree": 2, "disagree": 0}, "on_each_pair's_order": {"agree": 1, "disagree": 0}}, "all methods": {"on_each_member's_sign": {"agree": 2, "disagree": 0}, "on_each_pair's_order": {"agree": 1, "disagree": 0}}, "HSE06-D3(BJ) against r²SCAN+rVV10": {"on_each_member's_sign": {"agree": 2, "disagree": 0}, "on_each_pair's_order": {"agree": 1, "disagree": 0}, "mean_difference": 0.0, "mean_absolute_difference_as_percent_of_the_mean_size": 0.4, "mean_absolute_difference_in_changes_between_members_as_percent_of_their_mean_size": 2.4}, "rev-vdW-DF2 against r²SCAN+rVV10": {"on_each_member's_sign": {"agree": 2, "disagree": 0}, "on_each_pair's_order": {"agree": 1, "disagree": 0}, "mean_difference": -0.075, "mean_absolute_difference_as_percent_of_the_mean_size": 2.7, "mean_absolute_difference_in_changes_between_members_as_percent_of_their_mean_size": 1.2}, "RPBE against r²SCAN+rVV10": {"on_each_member's_sign": {"agree": 2, "disagree": 0}, "on_each_pair's_order": {"agree": 1, "disagree": 0}, "mean_difference": -0.27, "mean_absolute_difference_as_percent_of_the_mean_size": 9.8, "mean_absolute_difference_in_changes_between_members_as_percent_of_their_mean_size": 14.1}}}, {"quantity": "the reaction energy, in eV", "methods_and_checks": [{"for": ["Cl* + H* → HCl(g), at neighbouring atoms of two dimers in one row (Si–Cl and Si–H)"], "about": "Plane-wave PAW DFT on slabs in the DFT code, with no zero-point terms. A learned potential proposed the structures, r²SCAN+rVV10 converged them, and any other method is a single point on those. This sort of step missed our check against measurements. Against 6 measured barriers to the desorption of H₂ from Si, Ge and diamond, and of HCl and HBr from Ge, with zero-point terms added and the lowest of our mechanisms for each, r²SCAN+rVV10 was off by 0.33 eV on average (15% of their mean size), and too high in 4. On the same structures the error was 0.34 eV (15%) in HSE06-D3(BJ), 0.43 eV (19%) in rev-vdW-DF2, 0.49 eV (21%) in RPBE. Of 8 differences over 0.3 eV between those cases, r²SCAN+rVV10 had the right sign in 8, and was off by 0.63 eV (39%) on average. Most of the references rest on desorption peaks with an assumed prefactor, and are uncertain by about 15%. The largest misses, on diamond, are each for one mechanism. RPBE has no dispersion term, so can put a state that dispersion binds, as it does a large adsorbed molecule, far too high. The methods' agreement is therefore also counted without it. A value “on a cluster” is a hybrid's on the slab, corrected to the named method on a cluster that is cut from it, and so isn't independent of that hybrid's."}, {"for": ["H* + H* → H₂(g), at neighbouring atoms of two dimers in one row (Si–H and Si–H)"], "about": "Plane-wave PAW DFT on slabs in the DFT code, with no zero-point terms. A learned potential proposed the structures, r²SCAN+rVV10 converged them, and any other method is a single point on those. This sort of step missed our check against measurements. Against 6 measured barriers to the desorption of H₂ from Si, Ge and diamond, and of HCl and HBr from Ge, with zero-point terms added and the lowest of our mechanisms for each, r²SCAN+rVV10 was off by 0.33 eV on average (15% of their mean size), and too high in 4. On the same structures the error was 0.34 eV (15%) in HSE06-D3(BJ), 0.43 eV (19%) in rev-vdW-DF2, 0.49 eV (21%) in RPBE. Of 8 differences over 0.3 eV between those cases, r²SCAN+rVV10 had the right sign in 8, and was off by 0.63 eV (39%) on average. Most of the references rest on desorption peaks with an assumed prefactor, and are uncertain by about 15%. The largest misses, on diamond, are each for one mechanism. RPBE has no dispersion term, so can put a state that dispersion binds, as it does a large adsorbed molecule, far too high. The methods' agreement is therefore also counted without it."}], "members": [{"member": "Cl* + H* → HCl(g), at neighbouring atoms of two dimers in one row (Si–Cl and Si–H)", "r²SCAN+rVV10": 3.18, "HSE06-D3(BJ)": 3.17, "rev-vdW-DF2": 3.11, "RPBE": 2.76}, {"member": "H* + H* → H₂(g), at neighbouring atoms of two dimers in one row (Si–H and Si–H)", "r²SCAN+rVV10": 2.32, "HSE06-D3(BJ)": 2.34, "rev-vdW-DF2": 2.25, "RPBE": 2.1, "ωB97M-V": 2.73}], "agreement": {"margin": 0.03, "all methods but RPBE": {"on_each_member's_sign": {"agree": 2, "disagree": 0}, "on_each_pair's_order": {"agree": 1, "disagree": 0}}, "all methods": {"on_each_member's_sign": {"agree": 2, "disagree": 0}, "on_each_pair's_order": {"agree": 1, "disagree": 0}}, "HSE06-D3(BJ) against r²SCAN+rVV10": {"on_each_member's_sign": {"agree": 2, "disagree": 0}, "on_each_pair's_order": {"agree": 1, "disagree": 0}, "mean_difference": 0.005, "mean_absolute_difference_as_percent_of_the_mean_size": 0.5, "mean_absolute_difference_in_changes_between_members_as_percent_of_their_mean_size": 3.5}, "rev-vdW-DF2 against r²SCAN+rVV10": {"on_each_member's_sign": {"agree": 2, "disagree": 0}, "on_each_pair's_order": {"agree": 1, "disagree": 0}, "mean_difference": -0.07, "mean_absolute_difference_as_percent_of_the_mean_size": 2.5, "mean_absolute_difference_in_changes_between_members_as_percent_of_their_mean_size": 0.0}, "RPBE against r²SCAN+rVV10": {"on_each_member's_sign": {"agree": 2, "disagree": 0}, "on_each_pair's_order": {"agree": 1, "disagree": 0}, "mean_difference": -0.32, "mean_absolute_difference_as_percent_of_the_mean_size": 11.6, "mean_absolute_difference_in_changes_between_members_as_percent_of_their_mean_size": 23.3}}}]}